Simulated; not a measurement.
{"property": "formation energy and charge levels of a defect in a 2D semiconductor or insulator", "host": "monolayer TiS₃ (ZrSe₃ type)", "formula": "TiS3", "defect": "P on an outer site of S", "symbol": "P_S", "series": ["Atoms on an outer site of S, in monolayer TiS₃, with what is put in changing", "Monolayers with P on the site of an anion, with the host changing"], "method": "Plane-wave PAW DFT in our DFT code, on a free-standing monolayer that repeats only in its plane, with no symmetry and no vibrations. r²SCAN+rVV10 made 86 rough relaxations in a cell of 64 sites at one k-point, from different sites, remade bonds, random moves and net spins, and from the lowest neutral shapes among 120 relaxations in a learned potential. The search had no starts from the learned potential PET-MAD. In 3,051 other cases its starts gave a neutral form over 0.1 eV (4% of a typical gap) below the other first starts' in 1.0%, and such a form of another defect in 2.4%. That test covered only neutral states. r²SCAN+rVV10 relaxed the lowest few at each charge in the main cell of 192 sites at Γ, and HSE06, which has no dispersion here, relaxed the lowest few of those, and each charge's shape at the next. r²SCAN+rVV10 also tried HSE06's lowest. rev-vdW-DF2 relaxed only r²SCAN+rVV10's lowest, or failing that HSE06's. Each of these three functionals has its own lattice, which is held. Forces were brought under 0.025 eV/Å. The charges from −2 to +2 were tried. The screened hybrid is a single point on HSE06's structure. It is r²SCAN with a share of exact exchange that follows the sheet's calculated screening, from 8% at short range to 100% at long range. Spin–orbit coupling is only in the values that name it, which are single points with any moment along the normal. Each listed charge's lowest state in the main cell was tested by our DFT code's search for lower electronic states. A charged cell is corrected to a lone defect by our own form of the dielectric-slab correction (after Komsa and others, Phys. Rev. X 4, 031044), with r²SCAN+rVV10's static polarisabilities and the far atoms' potentials. The large cell has 320 sites.", "lab_check_and_known_error": "This kind missed its lab check for levels, sites and ionisation energies, and passed it for the type of doping. The levels were measured by tunnelling in Mo and W dichalcogenides on substrates, while these sheets are free, and are themselves uncertain by 0.1 to 0.35 eV. With spin–orbit shifts added, HSE06's one-electron levels missed 21 measured depths by 0.30 eV on average (14% of the gap, against a mark of 10%), mostly by being shallower, and ordered 87% of clearly different pairs rightly. Its charge transition levels missed 12 by 0.29 eV (15%), the screened hybrid's by 0.27 (14%), and both ordered only 55% rightly. HSE06 had the measured type of doping in 24 of 26 cases, and the site, shape or spin in 10 of 14, some of them measured on thicker crystals, and two hosts' ionisation energies missed by 3% on average. Before doubtful measurements were set aside those were 25 of 29, 10 of 15 and, for three hosts, 6%. No formation energy was checked against a measurement. In r²SCAN+rVV10, and mostly in Mo and W dichalcogenides, a cell about twice as large moved formation energies and levels by 0.02 eV on average (under 1% of the mean energy or gap), though a shallow carrier's can move by 0.2. In that functional VASP repeated 49 formation energies to 0.02 eV on average (0.7% of their mean size), and 99 levels to under 0.01 eV (0.3% of the gap). In 59 cases from across this kind, a search with three times the starts found an HSE06 state that was over 0.1 eV lower (4% of a typical gap) at 10 of 195 charges, by up to 0.85 eV, though at none in a Mo or W dichalcogenide.", "definitions": "A defect counts as named while its guests stay near their sites and no other atom leaves its own by most of a bond. Other defects of the same atoms, such as swaps, weren't searched in full. Charge transition levels are thermodynamic, between the lowest shapes and spins found at each charge, and include the weakly screened energy of charging a sheet in vacuum. Of the band gaps, only the screened hybrid's and G₀W₀'s have that energy too, so a level just beyond another method's edge (a negative depth) can be inside a free sheet's gap. The screened hybrid's depths can be a few tenths of an eV too large, as its gap is mostly wider than G₀W₀'s and lacks spin–orbit coupling. A substrate or a dielectric would narrow the gap, and make donors and acceptors shallower. A carrier spreads over the cell if its mean weight on the outer half of the atoms is over 60% of that on all. A charge that is only such a carrier isn't counted, and a method that doesn't hold a charge has no value for its levels. A defect that is positive at mid-gap acts as a donor, and one that is negative as an acceptor, while a neutral one may still be a deep trap. There two charges are given where a level lies within 0.1 eV, and a neutral defect's spread carrier counts as given up. The screening length is 2π times the in-plane polarisability. One-electron levels are Kohn–Sham eigenvalues above that method's valence band, aligned by the far atoms with no charge correction. They're among the ten bands on either side of the last filled one, less those that spread over the cell. Without spin or spin–orbit coupling each holds two electrons. HSE06's solid reservoirs have r²SCAN+rVV10's cells, which are scaled to its own minimum unless they hold layers, chains or molecules. In a limit that is rich in one of the host's elements, the monolayer sets the other's, and no further compound is considered. A method in which the monolayer is unstable against its elements has no such limits. Heights count from the bent sheet, and nearest atoms are in Å from the defect's middle, with z along the normal. Moments are Hirshfeld's. A small v is a vacancy.", "notes": ["P_S(+1) is counted, in r²SCAN+rVV10 and the runs that start from it, with another shape. There: One P lies 0.36 Å outwards and 0.47 Å sideways from a site of S, with 2 S at 2.05 and 2.25 Å and 2 Ti at 2.51 and 3.18 Å. Of the host's atoms, these have drawn apart: S–Ti from 2.49 to 3.45 Å.", "P_S(0) is counted, in r²SCAN+rVV10 and the runs that start from it, with another shape. There: One P lies 0.10 Å sideways from a site of S, with 1 S at 2.04 Å and 2 Ti at 2.48 and 2.65 Å.", "In r²SCAN+rVV10 the level to the charge +2 lies well inside the valence band, and isn't listed.", "At the charge -2, r²SCAN+rVV10 didn't hold a further electron at the defect."], "host_values": {"lattice_constants_Å": {"HSE06": [3.395, 5.007], "r²SCAN+rVV10": [3.401, 5.007], "rev-vdW-DF2": [3.396, 4.993]}, "bonds_in_HSE06_Å": {"S–S": [2.03], "Ti–S": [2.44, 2.47, 2.66]}, "band_gap_eV": {"HSE06": 1.09, "screened hybrid": 1.51, "r²SCAN+rVV10": 0.52, "rev-vdW-DF2": 0.3, "r²SCAN+rVV10 with spin–orbit coupling": 0.52, "G₀W₀ from r²SCAN, on HSE06's structure": 1.37}, "valence_band_from_the_vacuum_eV": {"HSE06": -5.76, "screened hybrid": -6.03, "r²SCAN+rVV10": -5.59, "rev-vdW-DF2": -5.58, "r²SCAN+rVV10 with spin–orbit coupling": -5.59}, "static_screening_length_in_r²SCAN+rVV10_Å": 69.6, "formation_energy_eV_per_formula_unit": {"HSE06": -4.48, "r²SCAN+rVV10": -4.47, "rev-vdW-DF2": -4.16}}, "formation_energy_when_neutral_eV": {"caution": "Some of these results are doubtful; see the notes after them.", "from black P and α-S": {"HSE06": 1.49, "r²SCAN+rVV10": 1.5, "rev-vdW-DF2": 1.38, "r²SCAN+rVV10 in the large cell": 1.5}, "on the two limits": "They are lower bounds, since a guest's own compounds with the host's elements may form first, which can raise them by several eV.", "Ti-rich, with P from black P": {"HSE06": -0.01, "r²SCAN+rVV10": 0.01, "rev-vdW-DF2": -0.01}, "S-rich, with P from black P": {"HSE06": 1.49, "r²SCAN+rVV10": 1.5, "rev-vdW-DF2": 1.38}, "notes_on_the_results": {"caution": ["At the charge 0, r²SCAN+rVV10 has another shape or spin than HSE06, and rev-vdW-DF2 starts from that."]}}, "charge_with_the_Fermi_level_at_mid_gap": {"HSE06": "+1 or 0", "screened hybrid": "+1 or -1", "r²SCAN+rVV10": "+1 or 0", "rev-vdW-DF2": "+1 or 0"}, "charges_stable_within_the_gap": {"HSE06": [1, 0, -1], "screened hybrid": [1, -1]}, "charge_transition_levels": [{"transition": "(+1/0)", "caution": "Some of these results are doubtful; see the notes after them.", "from_the_vacuum_eV": {"HSE06": -5.13, "screened hybrid": -5.2, "r²SCAN+rVV10": -5.39, "rev-vdW-DF2": -5.52, "r²SCAN+rVV10 with spin–orbit coupling": -5.39, "r²SCAN+rVV10 in the large cell": -5.38}, "above_the_valence_band_eV": {"HSE06": 0.63, "screened hybrid": 0.83, "r²SCAN+rVV10": 0.2, "rev-vdW-DF2": 0.06, "r²SCAN+rVV10 with spin–orbit coupling": 0.19, "r²SCAN+rVV10 in the large cell": 0.21}, "below_the_conduction_band_eV": {"HSE06": 0.46, "screened hybrid": 0.68, "r²SCAN+rVV10": 0.32, "rev-vdW-DF2": 0.24, "r²SCAN+rVV10 with spin–orbit coupling": 0.33, "r²SCAN+rVV10 in the large cell": 0.31}, "notes_on_the_results": {"caution": ["At the charge +1, r²SCAN+rVV10 has another shape or spin than HSE06, and rev-vdW-DF2 starts from that. At the charge 0, r²SCAN+rVV10 has another shape or spin than HSE06, and rev-vdW-DF2 starts from that. In the screened hybrid the charge 0 is never the lowest (negative U)."]}}, {"transition": "(0/-1)", "caution": "Some of these results are doubtful; see the notes after them.", "from_the_vacuum_eV": {"HSE06": -5.09, "screened hybrid": -5.22, "r²SCAN+rVV10": -5.11, "rev-vdW-DF2": -5.16, "r²SCAN+rVV10 with spin–orbit coupling": -5.11, "r²SCAN+rVV10 in the large cell": -5.12}, "above_the_valence_band_eV": {"HSE06": 0.67, "screened hybrid": 0.81, "r²SCAN+rVV10": 0.48, "rev-vdW-DF2": 0.42, "r²SCAN+rVV10 with spin–orbit coupling": 0.48, "r²SCAN+rVV10 in the large cell": 0.47}, "below_the_conduction_band_eV": {"HSE06": 0.42, "screened hybrid": 0.7, "r²SCAN+rVV10": 0.04, "rev-vdW-DF2": -0.12, "r²SCAN+rVV10 with spin–orbit coupling": 0.04, "r²SCAN+rVV10 in the large cell": 0.05}, "notes_on_the_results": {"caution": ["At the charge 0, r²SCAN+rVV10 has another shape or spin than HSE06, and rev-vdW-DF2 starts from that. In the screened hybrid the charge 0 is never the lowest (negative U)."]}}, {"transition": "(+1/-1)", "caution": "Some of these results are doubtful; see the notes after them.", "from_the_vacuum_eV": {"HSE06": -5.11, "screened hybrid": -5.21, "r²SCAN+rVV10": -5.25, "rev-vdW-DF2": -5.34, "r²SCAN+rVV10 with spin–orbit coupling": -5.25, "r²SCAN+rVV10 in the large cell": -5.25}, "above_the_valence_band_eV": {"HSE06": 0.65, "screened hybrid": 0.82, "r²SCAN+rVV10": 0.34, "rev-vdW-DF2": 0.24, "r²SCAN+rVV10 with spin–orbit coupling": 0.33, "r²SCAN+rVV10 in the large cell": 0.34}, "below_the_conduction_band_eV": {"HSE06": 0.44, "screened hybrid": 0.69, "r²SCAN+rVV10": 0.18, "rev-vdW-DF2": 0.06, "r²SCAN+rVV10 with spin–orbit coupling": 0.18, "r²SCAN+rVV10 in the large cell": 0.18}, "notes_on_the_results": {"caution": ["At the charge +1, r²SCAN+rVV10 has another shape or spin than HSE06, and rev-vdW-DF2 starts from that."]}}], "agreement_of_the_methods": "HSE06, r²SCAN+rVV10 and rev-vdW-DF2 agree on the sign of the formation energy from the elements, and span 0.12 eV, or 8% of the largest. HSE06, screened hybrid, r²SCAN+rVV10 and rev-vdW-DF2 agree on its charge at mid-gap, though a level lies close to there. From the vacuum, the 4 functionals' (+1/0) levels span 0.39 eV, or 36% of HSE06's gap. From the vacuum, the 4 functionals' (0/-1) levels span 0.13 eV, or 12% of HSE06's gap. From the vacuum, the 4 functionals' (+1/-1) levels span 0.23 eV, or 21% of HSE06's gap.", "states": [{"charge": 1, "method": "HSE06", "net_spin_μB": 0, "structure": "One S lies 1.51 Å outwards and 0.92 Å sideways from a site of S, with 1 S at 2.08 Å and 1 P at 2.10 Å. From it, that site's other neighbours are 2 Ti at 3.35 and 4.02 Å. One P lies 0.57 Å outwards and 1.11 Å sideways from a site of S, with 2 S at 2.10 and 2.12 Å and 1 Ti at 2.49 Å. From it, that site's other neighbours are 1 Ti at 3.86 Å. Those two sites are 3.40 Å apart, in one plane of atoms.", "Bader_charges_e": ["S -0.33", "P +0.47"], "one_electron_levels_in_the_gap_eV": {"HSE06": [], "r²SCAN+rVV10 with spin–orbit coupling": []}, "charge_correction_eV": 0.69, "nearest_atoms": ["S -0.98 -0.56 4.26", "P 0.72 0.25 3.33", "S 1.83 -1.46 2.78", "S -1.61 -1.67 2.62", "Ti 0.19 -0.80 1.13", "Ti 3.68 -0.88 1.11", "Ti -3.44 -0.84 1.10", "S -1.57 3.05 2.77", "S 1.83 3.14 2.84", "S 3.49 1.60 0.44", "S -3.25 1.61 0.42", "S 0.12 1.62 0.42", "S -4.85 0.15 2.75", "S 5.12 0.13 2.74", "S -1.62 -0.85 -0.53", "S 1.89 -0.86 -0.56"]}, {"charge": 0, "method": "HSE06", "net_spin_μB": 1, "structure": "One S lies 1.47 Å outwards and 0.87 Å sideways from a site of S, with 1 S at 2.08 Å and 1 P at 2.11 Å. From it, that site's other neighbours are 2 Ti at 3.33 and 3.99 Å. One P lies 0.56 Å outwards and 1.03 Å sideways from a site of S, with 2 S at 2.10 Å and 1 Ti at 2.49 Å. From it, that site's other neighbours are 1 Ti at 3.85 Å. Those two sites are 3.40 Å apart, in one plane of atoms.", "largest_moments_μB": ["Ti 0.43", "Ti 0.38", "Ti 0.06"], "Bader_charges_e": ["S -0.36", "P +0.46"], "one_electron_levels_in_the_gap_eV": {"HSE06": ["0.44: up, filled, 72% on Ti, 27% on S"], "r²SCAN+rVV10 with spin–orbit coupling": ["0.39: empty"]}, "nearest_atoms": ["S -0.99 -0.50 4.23", "P 0.78 0.22 3.33", "S 1.81 -1.53 2.80", "S -1.63 -1.67 2.64", "Ti 0.21 -0.82 1.14", "Ti -3.46 -0.85 1.12", "Ti 3.75 -0.90 1.16", "S -1.60 3.03 2.78", "S 1.81 3.12 2.85", "S 3.49 1.60 0.45", "S -3.27 1.60 0.43", "S 0.10 1.61 0.43", "S -4.87 0.14 2.77", "S 5.12 0.11 2.84", "S -1.62 -0.86 -0.51", "S 1.89 -0.88 -0.53"], "next_states_found": [{"higher_by_eV": {"HSE06": 0.02}, "net_spin_μB": 1, "structure": "One P lies 0.13 Å sideways from a site of S, with 1 S at 2.02 Å and 2 Ti at 2.45 and 2.66 Å."}]}, {"charge": -1, "method": "HSE06", "net_spin_μB": 0, "structure": "One P lies 0.09 Å sideways from a site of S, with 1 S at 2.08 Å and 2 Ti at 2.44 Å.", "Bader_charges_e": ["P -0.12"], "one_electron_levels_in_the_gap_eV": {"HSE06": [], "r²SCAN+rVV10 with spin–orbit coupling": ["0.11 (×2): filled", "0.15 (×2): filled"]}, "charge_correction_eV": 0.71, "nearest_atoms": ["P 0.00 0.00 2.78", "S 0.00 -2.07 2.88", "Ti 1.66 -1.10 1.37", "Ti -1.66 -1.10 1.37", "S 0.00 2.92 2.88", "S -1.69 1.42 0.44", "S 1.69 1.42 0.44", "S 0.00 -1.11 -0.43", "S 3.42 -0.09 2.84", "S -3.42 -0.09 2.84"]}], "lowest_neutral_shapes_of_the_search": [{"method": "r²SCAN+rVV10, roughly, in the small cell", "above_the_lowest_eV": 0.0, "net_spin_μB": 1, "structure": "One P lies 0.13 Å sideways from a site of S, with 1 S at 2.04 Å and 2 Ti at 2.47 and 2.68 Å."}, {"method": "r²SCAN+rVV10, roughly, in the small cell", "above_the_lowest_eV": 0.19, "net_spin_μB": 1, "structure": "One P lies 0.36 Å outwards and 0.55 Å sideways from a site of S, with 2 S at 2.06 and 2.23 Å and 1 Ti at 2.48 Å. From it, that site's other neighbours are 1 Ti at 3.31 Å. Of the host's atoms, these have drawn apart: S–Ti from 2.49 to 3.47 Å."}, {"method": "r²SCAN+rVV10, roughly, in the small cell", "above_the_lowest_eV": 0.39, "net_spin_μB": 1, "structure": "One S lies 0.79 Å beyond the sheet's outer plane of atoms, in line with a site of S on the sheet's far side along the normal, with 1 P at 1.97 Å and 1 Ti at 2.64 Å. One P lies 1.46 Å outwards and 0.66 Å sideways from a site of S, with 2 S at 1.97 and 2.07 Å. From it, that site's other neighbours are 2 Ti at 3.43 and 3.80 Å. A site of S is empty, and around it S–Ti is 2.31 and 2.37 Å, against 2.49 Å in the perfect sheet. Those two sites are 3.40 Å apart, in one plane of atoms."}, {"method": "r²SCAN+rVV10, roughly, in the small cell", "above_the_lowest_eV": 0.97, "net_spin_μB": 1, "structure": "One S lies 0.06 Å inwards and 1.00 Å sideways from a site of S, with 1 P at 2.02 Å and 2 Ti at 2.51 Å. One P lies 1.95 Å outwards and 0.79 Å sideways from a site of S, with 1 S at 2.02 Å. From it, that site's other neighbours are 2 Ti at 4.10 Å. Those two sites are 2.03 Å apart, in one plane of atoms."}], "run_times": ["r²SCAN+rVV10 single point in our DFT code (64 atoms): 19 s on 4 vCPUs (AMD EPYC).", "r²SCAN+rVV10 rough relaxations of the search, up to eight in turn, in our DFT code, 17 runs (64 atoms): 149 to 1,232 s each on 4 vCPUs (AMD EPYC 9755).", "relaxations with a learned potential, and not DFT (64 atoms): 8 s on one shared H100.", "r²SCAN+rVV10 single point in our DFT code, 5 runs (192 atoms): 58 to 201 s each on 16 vCPUs (AMD EPYC, AMD EPYC 9755, Intel Xeon 6975P-C).", "r²SCAN+rVV10 relaxation in our DFT code, 14 runs (192 atoms): 166 to 697 s each on 16 vCPUs (AMD EPYC 9755, Intel Xeon 6975P-C, Intel Xeon Platinum 8488C).", "HSE06 single point in our DFT code (192 atoms): 14 s on one H200.", "HSE06 relaxation in our DFT code, 7 runs (192 atoms): 14 to 74 s each on one H100.", "HSE06 search for a lower electronic state in our DFT code, 4 runs (192 atoms): 49 to 73 s each on one H100.", "r²SCAN+rVV10 search for a lower electronic state in our DFT code, 5 runs (192 atoms): 520 to 1,157 s each on 16 vCPUs (AMD EPYC 9755, Intel Xeon 6975P-C).", "screened hybrid single point in our DFT code (192 atoms): 42 s on one H200.", "screened hybrid single point with a search for a lower electronic state in our DFT code, 3 runs (192 atoms): 64 to 140 s each on one H100.", "rev-vdW-DF2 single point in our DFT code (192 atoms): 39 s on 16 vCPUs (AMD EPYC).", "rev-vdW-DF2 relaxation with a search for a lower electronic state in our DFT code, 3 runs (192 atoms): 222 to 531 s each on 16 vCPUs (AMD EPYC 9755).", "r²SCAN+rVV10 spin–orbit single point in our DFT code (192 atoms): 20 s on one H200.", "r²SCAN+rVV10 spin–orbit single point with a search for a lower electronic state in our DFT code, 3 runs (192 atoms): 28 to 55 s each on one H100.", "r²SCAN+rVV10 single point in our DFT code (320 atoms): 13 s on one H200.", "r²SCAN+rVV10 relaxation in our DFT code, 3 runs (320 atoms): 16 to 34 s each on one H100."]}